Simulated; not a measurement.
{"formula": "RuIn3", "space_group": "P4_2/mnm", "property": "each d shell's own U and V, and the gap and moments with them", "method": {"name": "linear response for U and V, starting from the crystal as relaxed in r²SCAN", "program": "dft", "settings": {"element": "Ru"}, "run_in": "PBEsol+U", "as_run": ["The DFT code calculated U by linear response in PBEsol, without spin and with no atom moved, and repeated that until U was self-consistent."], "by_quantity": ["band gap: PBEsol with its own U and V; with U alone"], "in_general": "U, the repulsion within a d shell, and V, that with the ligands' p shells, come from their occupations' response to shifted levels, self-consistently in PBEsol, on the ground state's structure and magnetic order. A U belongs to its functional and orbitals, here the 2+ ions'. Gaps missed measured ones by 0.7 eV on average. A 3d oxide's valence top can be falsely O p, as in LiCoO₂. The DFT code calculates the states, their responses and each U and V. Our own scripts take means, gaps and orbitals' shares from its outputs, and the middle of any V that it gives only as a range.", "caveats": ["A U is meant for localised electrons, and where the d bands are wide, as in most alloys, it may make a gap or a moment worse. Our tests against measured gaps had only oxides, chalcogenides and halides.", "U and V are calculated, but the orbitals on which they act were chosen here partly for giving gaps nearer to some measured ones, perhaps including this crystal's."]}, "notes": ["A U is meant for localised electrons, and where the d bands are wide, as in most alloys, it may make a gap or a moment worse. Our tests against measured gaps had only oxides, chalcogenides and halides."], "values": {"mean_U_by_linear_response_in_eV": 4.98, "mean_V_to_the_ligands_by_linear_response_in_eV": null, "band_gap_by_PBEsol+U+V_in_eV": "0.05 (with U alone)", "largest_moment_of_an_atom_by_PBEsol+U+V_in_μB": "0 (with U alone)", "d_share_of_the_valence-band_top_by_PBEsol+U+V_in_%": "19 (with U alone)"}, "structure": {"cell": {"a": 7.023, "c": 7.298}, "sites": [["Ru", "4f", 0.1561, 0.1561, 0], ["In", "4c", 0, 0.5, 0], ["In", "8j", 0.3449, 0.3449, 0.2636]], "relaxed_in": "r²SCAN", "starting_structure": "a calculated one from the Materials Project"}, "notes_on_the_results": {"notes": ["The DFT code calculated U by linear response in PBEsol, without spin and with no atom moved, and repeated that until U was self-consistent.", "U: Ru 4.98 eV. The term between neighbours, V, is calculated here only for bonds to C, N, P, As, Sb, O, S, Se, Te, F, Cl, Br or I, and these atoms have none.", "Raising the d levels of one Ru atom drives electrons out of its shell at 0.931 per eV with the potential held, and at 0.165 once the other electrons have responded. U is roughly the difference of those two rates' reciprocals.", "Occupations of the natural d orbitals, out of 1: Ru, 7.29 electrons, 0.80, 0.77, 0.72 × 2, 0.64 of each spin.", "Band gap: U gives 0.05 eV, and plain PBEsol gives 0.22 eV.", "Within 0.3 eV of the k-mesh's band edges, the valence band is 19% Ru d and 81% other orbitals, and the conduction band 49% Ru d and 51% other orbitals. Here d is counted on the 2+ ions' orbitals, and the other orbitals are all the rest, such as s bands and the other cations' empty shells."]}, "run_times": {"this_calculation": ["PBEsol+U self-consistent Hubbard parameters by DFPT with ground states and bands (16 atoms, 54 k-points, 2-point q-mesh): 3.4 min on 16 vCPUs (Intel Xeon)."]}}